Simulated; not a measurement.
{"material": "amorphous Zr₀.₆Si₀.₄O₂ on monolayer WS₂", "family": "amorphous insulators on monolayer channels", "design": {"channel": "WS2", "host": "Zr", "guest": "Si", "share": 0.4, "nitrogen": 0}, "what": "one cell of amorphous Zr₀.₆Si₀.₄O₂", "formula": "Zr21O70Si14", "method": "Quenched from the melt with the learned potential PET-MAD, which also gave the vibrations, and relaxed with its cell in r²SCAN (our DFT code). The gap with vibrations is from one snapshot, so its difference from the gap at rest is noisy. A gap is at Γ. It passes over one filled level for every 20 anions, and up to as many empty ones that are spread over fewer than ten atoms. The optical permittivity is from r²SCAN in VASP.", "check_against_measurements": {"summary": "This method failed its check, against 20 barriers for holes by photoemission on MoS₂ and WS₂ of one or more layers. A change of insulator was 1.31 eV off (root mean square), where 0.5 was allowed and predicting no change gives 1.28. The values were 1.0 eV off, and the worst, one each of TiO₂ and ZnO, 2.5 eV. Three changes of channel on silica were 0.95 eV off, against 0.57. Six conduction edges by internal photoemission were from 0.4 eV too low to 1.4 eV too high. These figures are from before hydrogen was tethered to the anions in the melt. The channel's gap, which the barrier for electrons subtracts, is unchecked, as are the density, the permittivity and the bonds.", "properties": {}}, "caveats": ["By our own rule, a cell is partly crystallised if its cations' strongest Bragg peak is over half a perfect crystal's. Glassy ones have 0.15 to 0.4 of it, and some lie between.", "The hybrid's gaps of these glasses can miss those of real films by about 2 eV either way. Silica's is 9.9 eV against a measured 8.9 (Afanas'ev and Stesmans, 2000)."], "quench_ps": 13.8, "partly_crystallised": false, "density_g_cm3": 3.831, "optical_permittivity_zz": 3.272, "gap_ev": {"r2scan": 4.555, "hse06": 5.686, "dielectric_dependent_pbe0": 7.008, "dielectric_dependent_pbe0_with_vibrations": 6.639}, "cations": {"Si": {"anions_around": 4.0, "median_bond_angstrom": 1.623}, "Zr": {"anions_around": 6.048, "median_bond_angstrom": 2.119}}, "largest_force_left_ev_angstrom": 0.045, "structure_from_learned_potential": {"lattice_angstrom": [[11.578, 0.0, 0.0], [0.0, 11.578, 0.0], [0.0, 0.0, 11.578]], "sites_fractional": [["O", 0.4097, 0.704, 0.164], ["Si", 0.3472, 0.6363, 0.2685], ["Zr", 0.9092, 0.8832, 0.8332], ["O", 0.888, 0.3782, 0.0048], ["Si", 0.6577, 0.8897, 0.4687], ["O", 0.8416, 0.5925, 0.9462], ["O", 0.8945, 0.6611, 0.3862], ["Si", 0.6091, 0.1861, 0.2971], ["O", 0.4394, 0.339, 0.8896], ["O", 0.6279, 0.5372, 0.6158], ["Zr", 0.3674, 0.8012, 0.5152], ["O", 0.251, 0.441, 0.826], ["O", 0.8087, 0.9681, 0.7253], ["Zr", 0.7675, 0.6131, 0.5231], ["O", 0.4498, 0.9965, 0.8863], ["O", 0.446, 0.6909, 0.6208], ["O", 0.6491, 0.8906, 0.3258], ["O", 0.0179, 0.6936, 0.1343], ["O", 0.797, 0.2159, 0.6036], ["Zr", 0.2189, 0.0115, 0.1066], ["O", 0.2969, 0.2807, 0.3773], ["O", 0.8795, 0.1671, 0.1069], ["Zr", 0.5891, 0.1331, 0.5686], ["O", 0.0529, 0.4549, 0.7129], ["O", 0.3868, 0.0212, 0.1395], ["O", 0.36, 0.7958, 0.8934], ["O", 0.1878, 0.7981, 0.5161], ["Zr", 0.1479, 0.9571, 0.4134], ["O", 0.7155, 0.7775, 0.5221], ["O", 0.7446, 0.1908, 0.3306], ["O", 0.0558, 0.5314, 0.9093], ["Zr", 0.4327, 0.382, 0.3807], ["Zr", 0.0268, 0.2798, 0.0749], ["Zr", 0.7391, 0.871, 0.1533], ["O", 0.4291, 0.4819, 0.5209], ["O", 0.1293, 0.1425, 0.0307], ["O", 0.7628, 0.7098, 0.1979], ["O", 0.5989, 0.2457, 0.7433], ["Zr", 0.4828, 0.9612, 0.2923], ["O", 0.4548, 0.504, 0.7461], ["Zr", 0.1369, 0.2249, 0.3861], ["O", 0.7239, 0.0177, 0.0203], ["O", 0.7951, 0.7244, 0.7882], ["O", 0.4294, 0.11, 0.6157], ["O", 0.8598, 0.9661, 0.2308], ["O", 0.5328, 0.1097, 0.3947], ["Zr", 0.1011, 0.1123, 0.8396], ["Si", 0.2999, 0.0711, 0.6474], ["O", 0.5174, 0.9014, 0.4917], ["O", 0.3275, 0.9242, 0.3716], ["Zr", 0.9647, 0.5422, 0.0758], ["Si", 0.7552, 0.7018, 0.9225], ["O", 0.24, 0.1477, 0.7459], ["O", 0.0265, 0.245, 0.2524], ["Zr", 0.4579, 0.706, 0.0013], ["Zr", 0.9558, 0.3357, 0.6213], ["O", 0.807, 0.2024, 0.8965], ["Si", 0.3355, 0.9251, 0.8475], ["O", 0.5851, 0.2965, 0.5174], ["O", 0.8103, 0.8157, 0.9868], ["Zr", 0.539, 0.0371, 0.028], ["Zr", 0.0165, 0.745, 0.4888], ["O", 0.6216, 0.687, 0.9498], ["O", 0.5506, 0.3081, 0.277], ["O", 0.0809, 0.2985, 0.8873], ["Zr", 0.9452, 0.6089, 0.7851], ["Si", 0.384, 0.4623, 0.8579], ["O", 0.8367, 0.3949, 0.7726], ["O", 0.0305, 0.9813, 0.7413], ["Si", 0.5671, 0.2864, 0.8766], ["O", 0.5635, 0.8774, 0.1155], ["O", 0.9767, 0.9009, 0.5228], ["Zr", 0.8926, 0.1218, 0.2848], ["Si", 0.1151, 0.4258, 0.8379], ["O", 0.3169, 0.9368, 0.7033], ["Si", 0.8021, 0.3441, 0.9001], ["Si", 0.4842, 0.5579, 0.622], ["Si", 0.1188, 0.7521, 0.207], ["O", 0.1659, 0.0596, 0.272], ["O", 0.8265, 0.4419, 0.5545], ["O", 0.3792, 0.5017, 0.2737], ["O", 0.1802, 0.8501, 0.1297], ["Si", 0.805, 0.609, 0.2842], ["O", 0.0612, 0.3319, 0.4897], ["O", 0.9999, 0.1849, 0.6951], ["Zr", 0.693, 0.3632, 0.6379], ["O", 0.9317, 0.6474, 0.6075], ["O", 0.5743, 0.1909, 0.9737], ["O", 0.7149, 0.0093, 0.5188], ["O", 0.2228, 0.9811, 0.9142], ["Si", 0.8315, 0.1015, 0.9915], ["O", 0.6666, 0.3834, 0.9078], ["O", 0.3986, 0.5544, 0.96], ["O", 0.8647, 0.5083, 0.2122], ["O", 0.9402, 0.0275, 0.9401], ["O", 0.088, 0.4286, 0.1136], ["O", 0.3895, 0.6963, 0.3881], ["O", 0.0004, 0.0963, 0.4295], ["Zr", 0.9064, 0.0504, 0.6166], ["O", 0.7028, 0.5677, 0.3711], ["O", 0.5872, 0.09, 0.1974], ["O", 0.2079, 0.6547, 0.2548], ["O", 0.0696, 0.8175, 0.3233], ["O", 0.0216, 0.751, 0.8139], ["O", 0.2162, 0.0704, 0.5323]]}, "structure_after_r2scan": {"lattice_angstrom": [[10.527, 0.011, -0.132], [0.011, 12.382, -0.028], [-0.132, -0.028, 11.404]], "sites_fractional": [["O", 0.4289, 0.6983, 0.1701], ["Si", 0.3651, 0.6417, 0.2815], ["Zr", 0.9243, 0.8894, 0.8353], ["O", 0.8938, 0.3682, 0.0001], ["Si", 0.6778, 0.8786, 0.4666], ["O", 0.8463, 0.6014, 0.9313], ["O", 0.9035, 0.6315, 0.3768], ["Si", 0.5976, 0.1796, 0.2788], ["O", 0.4542, 0.3911, 0.9487], ["O", 0.6275, 0.6338, 0.6278], ["Zr", 0.3713, 0.7964, 0.5267], ["O", 0.2709, 0.4494, 0.7961], ["O", 0.8095, 0.9647, 0.7269], ["Zr", 0.7676, 0.5994, 0.5207], ["O", 0.4742, 0.9628, 0.8621], ["O", 0.3775, 0.6727, 0.6435], ["O", 0.6342, 0.8876, 0.3246], ["O", 0.0143, 0.6758, 0.1307], ["O", 0.7867, 0.1927, 0.6041], ["Zr", 0.1766, 0.9952, 0.0849], ["O", 0.3009, 0.3088, 0.4115], ["O", 0.8886, 0.163, 0.1117], ["Zr", 0.6237, 0.1318, 0.5283], ["O", 0.0278, 0.447, 0.7194], ["O", 0.3618, 0.0115, 0.1242], ["O", 0.3292, 0.8004, 0.8797], ["O", 0.1788, 0.8033, 0.506], ["Zr", 0.1403, 0.9583, 0.4114], ["O", 0.7804, 0.7821, 0.4868], ["O", 0.7389, 0.178, 0.3416], ["O", 0.0785, 0.5358, 0.9071], ["Zr", 0.4539, 0.3912, 0.3873], ["Zr", 0.0462, 0.2828, 0.0833], ["Zr", 0.7379, 0.859, 0.1539], ["O", 0.4813, 0.4808, 0.5517], ["O", 0.1418, 0.1519, 0.0234], ["O", 0.7487, 0.711, 0.2073], ["O", 0.5355, 0.2806, 0.769], ["Zr", 0.4693, 0.9639, 0.2682], ["O", 0.5031, 0.5103, 0.7644], ["Zr", 0.1344, 0.2373, 0.4235], ["O", 0.7237, 0.0282, 0.9908], ["O", 0.8109, 0.742, 0.7856], ["O", 0.4749, 0.0892, 0.615], ["O", 0.8508, 0.9684, 0.2251], ["O", 0.5138, 0.1036, 0.3722], ["Zr", 0.1243, 0.1372, 0.8328], ["Si", 0.3268, 0.0691, 0.635], ["O", 0.5461, 0.8657, 0.5338], ["O", 0.3311, 0.919, 0.3738], ["Zr", 0.968, 0.5316, 0.069], ["Si", 0.7601, 0.7111, 0.9157], ["O", 0.275, 0.1482, 0.7359], ["O", 0.0498, 0.2389, 0.2631], ["Zr", 0.4422, 0.73, 0.0013], ["Zr", 0.9202, 0.3291, 0.6327], ["O", 0.8748, 0.1805, 0.8943], ["Si", 0.3324, 0.9205, 0.8295], ["O", 0.5707, 0.2933, 0.515], ["O", 0.817, 0.8152, 0.9903], ["Zr", 0.5302, 0.0387, 0.0052], ["Zr", 0.9888, 0.7593, 0.4767], ["O", 0.6126, 0.6998, 0.9382], ["O", 0.5386, 0.2973, 0.2663], ["O", 0.111, 0.3118, 0.891], ["Zr", 0.9712, 0.6327, 0.7821], ["Si", 0.3975, 0.4871, 0.8689], ["O", 0.7837, 0.3547, 0.7812], ["O", 0.0407, 0.0042, 0.7506], ["Si", 0.523, 0.2802, 0.9107], ["O", 0.552, 0.885, 0.1025], ["O", 0.986, 0.9187, 0.5203], ["Zr", 0.906, 0.1096, 0.2839], ["Si", 0.1246, 0.4299, 0.8322], ["O", 0.3145, 0.9403, 0.6839], ["Si", 0.8029, 0.3013, 0.9091], ["Si", 0.4873, 0.5855, 0.6416], ["Si", 0.1137, 0.7482, 0.2052], ["O", 0.1089, 0.0268, 0.2513], ["O", 0.7758, 0.4428, 0.5795], ["O", 0.3919, 0.514, 0.2942], ["O", 0.1768, 0.8357, 0.1185], ["Si", 0.791, 0.6023, 0.2767], ["O", 0.023, 0.3407, 0.4917], ["O", 0.0178, 0.1967, 0.6859], ["Zr", 0.6131, 0.3798, 0.6578], ["O", 0.9448, 0.6437, 0.6032], ["O", 0.4512, 0.1779, 0.9601], ["O", 0.7397, 0.9981, 0.499], ["O", 0.2277, 0.9919, 0.9013], ["Si", 0.8585, 0.0875, 0.9972], ["O", 0.6675, 0.2786, 0.9676], ["O", 0.3756, 0.5899, 0.9487], ["O", 0.8339, 0.5109, 0.187], ["O", 0.9702, 0.9978, 0.9783], ["O", 0.1009, 0.4269, 0.1219], ["O", 0.4176, 0.6993, 0.4012], ["O", 0.0017, 0.105, 0.4428], ["Zr", 0.9146, 0.0516, 0.6182], ["O", 0.6821, 0.562, 0.3671], ["O", 0.5882, 0.0935, 0.1737], ["O", 0.2135, 0.6662, 0.2688], ["O", 0.047, 0.816, 0.3128], ["O", 0.0523, 0.7685, 0.8063], ["O", 0.2352, 0.082, 0.5165]]}, "run_times": ["r²SCAN and HSE06 on the channel in our DFT code, 2 runs (3 to 12 atoms): 22 to 28 s each on 16 vCPUs (AMD EPYC, Intel Xeon).", "melt, quench and vibrations of the glass with PET-MAD, 6 runs (105 atoms): 1,181 to 1,304 s each on 4 vCPUs (Intel Xeon).", "r²SCAN relaxation of the glass in our DFT code, 6 runs (105 atoms): 92 to 478 s each on 16 vCPUs (AMD EPYC, Intel Xeon).", "levels of the glass in our DFT code, once with HSE06 and twice with dielectric-dependent PBE0, 6 runs (105 atoms): 206 to 408 s each on 16 vCPUs (AMD EPYC, Intel Xeon).", "melt and quench of the film with PET-MAD, 16 runs (132 atoms): 2,262 to 4,418 s each on 4 vCPUs (AMD EPYC).", "relaxation of the sheet on the film with PET-MAD and D3, 16 runs (168 atoms): 488 to 730 s each on 4 vCPUs (AMD EPYC).", "r²SCAN+rVV10 relaxation of the stack in our DFT code, 16 runs (168 atoms): 62 to 149 s each on 16 vCPUs (AMD EPYC)."]}